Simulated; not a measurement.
{"what": "the F 1s, Ge 2p and O 1s XPS lines at a defect", "defect": "a dangling bond on Ge, backed by three Ge", "passivant": "F", "place": "0.4 Å into the Ge from interface 1, the upper (001) face of Ge under HfO₂", "stack": "HfO₂ on Ge(001)", "series": ["XPS lines: F on the dangling bonds in a stack of HfO₂ on Ge(001)"], "model": "The clean cell has 215 atoms and is 11.4 × 11.4 Å in the plane. It repeats 15 Å of Ge and 13 Å of amorphous HfO₂, with no vacuum. The cell is a periodic stack of 15 Å of Ge(001), at its own r²SCAN lattice in the plane, and 13 Å of amorphous HfO₂, of about 10.0 g/cm³. The channel's two faces have 24 Ge–O and 4 Ge–H bonds, and 2 Ge–Ge between their own atoms. The film has just enough oxygen to close every shell. The learned potentials NEP89 and PET-MAD melted the film and cooled it over about 160 ps, with restraints that kept the faces' chosen bonds, the layers and a small dipole, and kept it from crystallising. It was chosen from several such quenches for a clean gap and a weak field in the channel, in r²SCAN. r²SCAN made and undid 12 defects in it, to let it settle, and relaxed its atoms and its period. A real interface has many local structures, and this is only one model.", "method": "XPS binding energies by ΔSCF in VASP 6.6.1, with plane waves to 420 eV and PAW potentials, in the screened hybrid HSE06, the meta-GGA r²SCAN and the GGA PBEsol, each self-consistent. A binding energy is the total energy with one core electron taken from one atom, less the ground state's, with the atoms held. The valence electrons relax about the hole. The hole is spherical and has no spin, and the other core electrons are frozen, so there are no multiplets, spin–orbit splittings, satellites or widths. The structures were relaxed beforehand in our DFT code's HSE06. The runs have the one k-point (¼, ¼, ¼). The electron leaves the cell, and the hole's periodic images are removed by this study's own solution of Komsa and Pasquarello's model, with the layers' calculated optical permittivities. That leaves a lone hole at its nearest interface, with the thick layer on each side going on for ever, and with any layer of under 8.5 Å between them as it is. No layer has free carriers. The defect has the lowest form that a search found near its site, from starts that were built by rule or proposed by learned potentials. It's named as it was built, and its bonds show what it became. Only a few of the added and near atoms have a hole. Most near ones were picked for a bond to an added atom or for the largest change of their potential in our DFT code, so they aren't typical. Each charge has the spin that a search for lower electronic states found in our DFT code, and keeps it with the hole. Of the charges that stayed at the defect, those given are up to three that HSE06 has lowest as the Fermi level crosses the gap of Ge, with the one at its top, and the neutral one of a bare O vacancy. None under −4 was tried, and those over +4 only for some impurities and added protons. The defect's own images are removed by that model too, with static permittivities, and its cell is lined up with the clean stack at the far atoms. The PAW files are F, Ge_d_GW, H, Hf_sv_GW and O. VASP's warning from BRMIX comes once, as a charged cell's run starts from neutral atoms' densities, and is harmless there. Where mixing didn't settle, a run went on by direct minimisation, and any error from FEXCP is that first try's.", "known_errors": "Against measurements, this study's HSE06 values (r²SCAN's at metals) were off on average by 0.32 eV (28.4%) in 55 shifts of atoms at interfaces or defects (with the right sign in 50 of the 51 of 0.3 eV or more), 0.33 eV (12.1%) in 16 shifts between layers (with the right sign in 16 of the 16 of 0.3 eV or more) and 0.42 eV (42% of a typical shift of 1 eV) in 38 lines counted from another element's or from a metal's Fermi level. Our marks are 25% with nine right signs in ten for each of the first two groups, and 0.5 eV for the third. By those, the first misses. Without GeO₂'s values, whose miss led us to change Ge's PAW file, the first group was 0.29 eV (26.6%) off, and the first misses. 49 more measured values have no calculated one. A measured peak's assignment to a bonding is itself often inferred, and some were measured on another shell, as Ga's and Ge's 3d. Of the shifts in the first two groups, Ge's 5 were 0.70 eV (39%) off, too small; O's 12 were 0.50 eV (32.1%) off. As a test of the frozen core, HSE06's shifts between gas molecules were set against all-electron ΔSCF in PySCF: F 1s was, on average over 9 shifts, 0.05 eV (3%) off, mostly too large; Ge 2p was, on average over 4 shifts, 0.04 eV (1%) too large; O 1s was, on average over 15 shifts, 0.02 eV (1%) off. In r²SCAN, a cell of twice the area moved six shifts in three clean stacks by up to 0.04 eV (4% of a shift of 1 eV), and a 4 × 4 mesh of k-points by up to 0.01. A shift between two layers includes this model's interface dipole. Its error can only be judged from the band offsets, which have the functional's own error too. In our DFT code's HSE06 its barrier for holes from Ge into amorphous HfO₂, as a mean over its interfaces, is 0.86 eV (32%) under the median of 6 laboratories' measurements, which span 0.6 eV. Over this study's defects the size checks average 0.02, 0.03 and 0.07 eV at charges 0, ±1 and ±2 (about 9, 3 and 6% of the initial-state changes), though far-reaching forms have none. At ±3 and ±4, where few have one, the correction for the defect's images averages 0.4 eV (25%). No higher charge has one, so those are the least sure. ", "notes": ["With the defect in charge 0, O136 lies 1.4 Å from its own site in the clean stack; 11 bonds beyond the defect's own atoms have formed or broken, so the changes include a rearrangement of the stack."], "conventions": "A shift is positive where the binding energy is higher, and counts from a layer's mean line in the clean stack: Ge 2p from that of the Ge and O 1s from that of the amorphous HfO₂. A mean line is that of the layer's regular inner atoms, with their mean initial state and the mean screening of up to three of them. A shift's initial-state part is that of the core's Kohn–Sham level in the ground state, and its final-state part is the rest, which comes from how the hole is screened. Each binding energy is calculated as a difference from the same line in a gas, and put on an absolute scale by the measured F 1s at 694.23 eV in HF (as given in Huang, J. Chem. Theory Comput., 20, 7990, 2024) and O 1s at 539.9 eV in H₂O (as given in Huang, J. Chem. Theory Comput., 20, 7990, 2024). A shift uses no measured value. The valence edge of Ge is its bulk's, at the layer's middle in the clean stack, in each functional's own bands, and a crystal's includes spin–orbit coupling. Its distance from this cell's last filled level is our DFT code's, with r²SCAN's for PBEsol. A measurement from the Fermi level is higher by that level's height over the edge. An IAO charge is an atom's charge in our DFT code's intrinsic atomic orbitals, in HSE06, without the hole. Atoms keep their numbers in the clean stack. A depth counts from the plane that divides two layers, which an interface's own atoms can lie on either side of. Interface 1 is the upper (001) face of Ge under HfO₂. Interface 2 is the lower (001) face of Ge under HfO₂. Added atoms follow the last. A change is an atom's binding energy with the defect, less its own in the clean stack. Places in Å count from the defect's centre, with z across the layers.", "mean_lines_of_the_clean_stack": [{"line": "Ge 2p", "layer": "Ge", "inner_atoms": 56, "of_which_a_hole_counts_in_the_mean": 1, "shift_eV": "the zero", "Ge 2p binding energy from the valence edge of Ge, less that of gaseous GeH₄ from the vacuum, eV": {"HSE06": -7.51, "r²SCAN": -7.42, "PBEsol": -7.19}, "standard_deviation_of_their_initial_state_shifts_in_PBEsol_eV": 0.07, "slope_of_the_layer's_initial_state_shifts_along_z_in_PBEsol_eV_per_nm": -0.14, "part of the line that is screening by the other layers, in the continuum model, eV": 0.02}, {"line": "O 1s", "layer": "amorphous HfO₂", "inner_atoms": 52, "of_which_a_hole_counts_in_the_mean": 3, "shift_eV": "the zero", "O 1s binding energy from the valence edge of Ge, eV": {"HSE06": 529.29, "r²SCAN": 529.55, "PBEsol": 529.93}, "standard_deviation_of_their_initial_state_shifts_in_PBEsol_eV": 0.22, "slope_of_the_layer's_initial_state_shifts_along_z_in_PBEsol_eV_per_nm": 0.1, "part of the line that is screening by the other layers, in the continuum model, eV": -0.09}], "the_same_atoms_in_the_clean_stack": [{"atom": "Ge83", "place": "0.6 Å into the Ge from interface 1", "bonds_angstrom": {"H94": 1.518, "Ge80": 2.428, "Ge73": 2.432, "Ge86": 2.476}, "iao_charge": 0.07, "Ge 2p shift, eV": {"HSE06": -0.34, "r²SCAN": -0.35, "PBEsol": -0.37}, "parts_of_PBEsol's_shift_eV": {"initial_state": -0.42, "final_state": 0.05}}, {"atom": "O136", "place": "1.9 Å into the amorphous HfO₂ from interface 1", "bonds_angstrom": {"Hf177": 2.089, "Hf203": 2.101, "Hf205": 2.278}, "bond_angles_degrees": [103, 103, 106], "iao_charge": -0.82, "O 1s shift, eV": {"HSE06": -0.95, "r²SCAN": -0.95, "PBEsol": -0.93}, "parts_of_PBEsol's_shift_eV": {"initial_state": -0.67, "final_state": -0.26}}], "with_the_defect": [{"charge": "0", "net_spin_moment_mu_B": 0, "Fermi levels at which our DFT code's HSE06 has it lowest of the charges that stayed at the defect, in eV over the valence edge of Ge where that layer comes nearest, in a gap of 0.67 eV": [0.0, 0.67], "place": "0.1 Å into the amorphous HfO₂ from interface 1", "new_bonds_angstrom": {"Ge80–O136": 1.76, "Ge83–F216": 1.78, "O115–Hf177": 2.49, "O125–Hf202": 2.43, "Hf166–O170": 2.36}, "broken_bonds_angstrom": {"Ge72–Ge80": 3.42, "Hf119–O190": 3.19, "O125–Hf166": 3.06, "O136–Hf177": 3.49, "O136–Hf205": 3.46, "O150–Hf202": 2.85, "O176–Hf199": 2.83}, "atoms_with_a_hole": [{"atom": "F216", "which": "added", "place": "0.9 Å into the amorphous HfO₂ from interface 1", "bonds_angstrom": {"Ge83": 1.784}, "iao_charge": -0.54, "F 1s binding energy from the valence edge of Ge, eV": {"HSE06": 683.18, "r²SCAN": 683.51, "PBEsol": 683.68}}, {"atom": "Ge83", "which": "bonded to the added F", "place": "0.7 Å into the Ge from interface 1", "bonds_angstrom": {"F216": 1.784, "Ge73": 2.449, "Ge80": 2.451, "Ge86": 2.465}, "iao_charge": 0.47, "Ge 2p shift, eV": {"HSE06": 0.01, "r²SCAN": 0.0, "PBEsol": -0.05}, "parts_of_PBEsol's_shift_eV": {"initial_state": -0.3, "final_state": 0.25}, "change_eV": {"HSE06": 0.36, "r²SCAN": 0.35, "PBEsol": 0.32}, "parts_of_PBEsol's_change_eV": {"initial_state": 0.12, "final_state": 0.2}}, {"atom": "O136", "which": "3.2 Å from the defect's centre", "place": "0.6 Å into the amorphous HfO₂ from interface 1", "bonds_angstrom": {"Ge80": 1.755, "Hf203": 2.101}, "bond_angles_degrees": [155], "iao_charge": -0.82, "O 1s shift, eV": {"HSE06": -0.5, "r²SCAN": -0.47, "PBEsol": -0.51}, "parts_of_PBEsol's_shift_eV": {"initial_state": 0.24, "final_state": -0.75}, "change_eV": {"HSE06": 0.45, "r²SCAN": 0.48, "PBEsol": 0.41}, "parts_of_PBEsol's_change_eV": {"initial_state": 0.91, "final_state": -0.5}}], "near_atoms_angstrom": {"Ge83": [-0.33, 0.31, -0.77], "F216": [0.33, -0.31, 0.77], "Ge73": [1.63, -0.4, -2.05], "Ge86": [-2.18, -1.32, -0.82], "Ge80": [-0.43, 2.76, -0.8], "O174": [0.47, 1.44, 2.71], "O136": [0.77, 3.04, 0.46], "O97": [-2.69, -1.48, 0.86], "O120": [-2.59, 1.45, 1.47], "Ge82": [2.95, -1.93, -0.62], "O89": [1.84, -3.14, 0.23], "O181": [3.38, 1.2, 1.09], "Hf203": [2.12, 2.46, 1.96], "O146": [-0.68, -0.98, 3.71], "O211": [2.46, -1.12, 2.88], "Ge65": [0.32, -1.87, -3.5], "Hf197": [1.11, -0.12, 3.93], "O93": [3.77, -1.59, 0.88], "Ge72": [-2.24, 1.35, -3.33]}, "PBEsol's initial-state changes of the near atoms' lines, with no hole, eV": {"Ge83 2p": 0.12, "Ge73 2p": -0.16, "Ge86 2p": -0.22, "Ge80 2p": -0.2, "O174 1s": 0.12, "O136 1s": 0.91, "O97 1s": -0.18, "O120 1s": 0.17, "Ge82 2p": 0.0, "O89 1s": -0.09, "O181 1s": 0.2, "Hf203 4f": 0.34, "O146 1s": 0.22, "O211 1s": 0.12, "Ge65 2p": -0.17, "Hf197 4f": 0.27, "O93 1s": 0.08, "Ge72 2p": -0.65}}], "agreement_of_the_functionals_on_the_changes": {"margin": 0.1, "all methods": {"on_each_atom's_sign": {"agree": 2, "disagree": 0}, "on_each_pair's_order": {"agree": 0, "disagree": 0, "too_close_to_tell": 1}}, "r²SCAN against HSE06": {"on_each_atom's_sign": {"agree": 2, "disagree": 0}, "on_each_pair's_order": {"agree": 0, "disagree": 0, "too_close_to_tell": 1}, "mean_difference": 0.01, "mean_absolute_difference_as_percent_of_the_mean_size": 4.9, "mean_absolute_difference_in_changes_between_atoms_as_percent_of_their_mean_size": null}, "PBEsol against HSE06": {"on_each_atom's_sign": {"agree": 2, "disagree": 0}, "on_each_pair's_order": {"agree": 0, "disagree": 0, "too_close_to_tell": 1}, "mean_difference": -0.04, "mean_absolute_difference_as_percent_of_the_mean_size": 9.9, "mean_absolute_difference_in_changes_between_atoms_as_percent_of_their_mean_size": null}}, "median minutes for one hole on 32 CPUs, with each functional starting from the last one's orbitals": {"PBEsol": 7.2, "r²SCAN": 9.2, "HSE06": 56.5}, "run_times": ["single points of the ground state in VASP, in PBEsol, then r²SCAN, then HSE06, 2 runs (215 atoms): 5,468 to 6,170 s each on 32 vCPUs (AMD EPYC, Intel Xeon).", "single points with a core hole in VASP, in PBEsol, then r²SCAN, then HSE06, 9 runs (215 atoms): 3,180 to 6,133 s each on 32 vCPUs (AMD EPYC, Intel Xeon)."]}